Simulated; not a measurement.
{"formula": "TaCuAu4", "space_group": "P4/mmm", "property": "optical response and colour of a metal", "method": {"name": "r²SCAN", "program": "dft", "known_error": "In our tests on 21 metals, its reflectance near 633 nm missed the measured one by 4 percentage points in the median, but by 19 to 28 in copper, TiN and AuAl₂, and in an earlier test by 38 in VN."}, "notes": ["The spectrum is that of independent particles, without local fields or spin–orbit coupling. The free electrons' damping isn't calculated, but taken as 0.1 eV. The transitions between bands are smeared by 0.1 eV, and their lifetimes, which would smooth peaks and dips, are left out.", "A reflectance is a flat surface's at normal incidence, and the colour is that of its mirror reflection in daylight. They and ε are means over polarisations. The film is free-standing and has that mean ε, and the sunlight is AM1.5G. The sphere is far smaller than the wavelength, and a value for a range is a mean over photon energy.", "r²SCAN puts the filled d bands of Au too high, so any transitions from them begin too low, in a true metal by some tenths of an eV.", "The lowest plasmon is taken as the first energy at which ε₁ rises through zero with an ε₂ under 2, or under 5 if that zero is sharp."], "structure": {"cell": {"a": 2.926, "c": 11.553}, "sites": [["Ta", "1a", 0, 0, 0], ["Cu", "1d", 0.5, 0.5, 0.5], ["Au", "2g", 0, 0, 0.3542], ["Au", "2h", 0.5, 0.5, 0.1703]], "relaxed_in": "r²SCAN", "starting_structure": "a calculated one from the Alexandria database"}, "values": {"unscreened_plasma_energy_of_free_electrons_eV": 6.2, "least_unscreened_plasma_energy_over_polarisations_eV": 4.81, "polarisation_of_plasmon_and_onset": "across c", "lowest_plasmon_eV": null, "interband_onset_eV": null, "reflectance_percent": {"450 nm": 47, "550 nm": 62, "633 nm": 69, "650 nm": 70}, "permittivity_at_633_nm": {"ε1": -13, "ε2": 15}, "interband_ε2": {"0.5 eV": 73, "0.75 eV": 67, "1 eV": 46, "1.25 eV": 27, "1.5 eV": 20, "2 eV": 13, "3 eV": 11, "5 eV": 6.2}, "plasmonic_quality_−ε1/ε2_at_633_nm": 0.87, "colour_CIELAB": {"L*": 83, "a*": 3, "b*": 13, "C*": 13}, "sunlight_absorbed_by_an_opaque_piece_percent": 30, "daylight_through_a_10_nm_film_percent": 34, "width_of_hyperbolic_range_eV": 0.0, "absorption_of_a_small_sphere_in_water_um2_per_um3": {"400 to 700 nm": 21, "700 to 1350 nm": 3.4}, "mean_interband_ε2_from_800_to_2500_nm": 46}, "ground_state": {"method": "r²SCAN", "program": "dft", "energy_above_hull_meV_per_atom": 2, "magnetic_order": "none"}, "notes_on_the_results": {"notes": ["The free electrons' plasma energy is 6.20 eV (6.8 across c and 4.8 along c). The plasmon is given for light polarised across c, where the crystal conducts best. That polarisation's ε₁ first rises through zero at 4.79 eV, but with an ε₂ of 6.0 that is too damped to count as a plasmon. That polarisation has no plasmon up to 24 eV.", "Up to 8 eV, the mean ε₂ of the transitions between bands has a local peak of 7.6 at 5.4 eV. For light polarised across c, the ε₂ of the transitions between bands is already over 1 at 0.3 eV, the lowest energy that is looked at, so no onset is given.", "At 633 nm, depending on the polarisation, it reflects 71% across c and 66% along c, a contrast of 5 points.", "Between 0.5 and 5 eV, a small sphere of it in water absorbs with its most prominent peak at 4.51 eV, where its cross-section for each volume is 71 μm² per μm³ and ε is −1.3 + 5.3i. The sphere's plasmon needs ε₁ near −3.5 and a small ε₂.", "From 5.38 eV to 6.05 eV, ε₁ is negative for one polarisation and positive for another, and that is the widest of several such stretches. But to count as hyperbolic it has to be larger in size than ε₂ in both, and no such range is 0.05 eV wide. Within that stretch it comes nearest at 5.61 eV, where ε is −1.4 + 7.4i across c and 1.2 + 6.8i along c."]}, "run_times": {"this_property": ["r²SCAN single point with independent-particle optics (6 atoms, 576 k-points, 288-point k-mesh for the optics, 93 bands, k·p interpolation between the k-points): 72 s on 4 vCPUs (AMD EPYC)."]}}